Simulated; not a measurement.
{"formula": "TbCuSb2", "space_group": "P4/nmm", "property": "electric field gradients and quadrupole couplings", "method": {"name": "r²SCAN", "program": "our DFT code", "known_error": "In our tests on 74 crystals, 83 quadrupole couplings of various elements lay typically 10% from the measured ones, and within 25% four times in five, though small ones can be far off."}, "notes": ["The gradients are for atoms at rest. Vzz is the tensor's principal value of largest size. A coupling is the size of eQVzz/h, for the isotope's tabulated quadrupole moment Q (Stone, IAEA, INDC(NDS)-0833, 2021). A site's number counts its element's sites in the structure's order.", "Spin–orbit coupling is left out, which can move the gradients at and beside Sb. In our tests it moved some heavy elements' by next to nothing, and Bi's in Bi₂Se₃ by over half.", "In our tests on five metals of lanthanides with 4f in the core, each relaxed in both codes, our DFT code's and VASP's gradients at atoms other than the lanthanide and Pt differed by up to a quarter, and small ones and their asymmetries by more.", "Any hyperfine field from the 4f moments of Tb is left out.", "The remaining notes are on the crystal's structure and ground state.", "Tb is calculated as trivalent, with its 4f electrons held in the core, so their moment and levels are left out. Its PAW file is pslibrary's, regenerated with an added f projector that was set by agreement with VASP.", "The ground state's values with spin–orbit coupling are our DFT code's without it, plus the changes that VASP finds in r²SCAN, since our DFT code can't add it with our PAW files that hold 4f electrons in the core."], "caution": "Some of these results are doubtful; see the notes after them.", "structure": {"origin_choice": 2, "cell": {"a": 4.26, "c": 10.07}, "sites": [["Tb", "2c", 0.25, 0.25, 0.2516], ["Cu", "2a", 0.75, 0.25, 0], ["Sb", "2b", 0.75, 0.25, 0.5], ["Sb", "2c", 0.25, 0.25, 0.8427]], "relaxed_in": "r²SCAN", "starting_structure": "a calculated one from the Materials Project"}, "values": {"sites": {"Tb": {"Vzz_1e21_V_per_m2": null}, "Cu": {"Vzz_1e21_V_per_m2": 0.07, "asymmetry": 0.0, "Vzz_axis": "along c", "isotope": "63Cu", "quadrupole_coupling_size_MHz": 0.349, "highest_NQR_line_MHz": 0.174}, "Sb1": {"Vzz_1e21_V_per_m2": -34.4, "asymmetry": 0.0, "isotope": "121Sb", "quadrupole_coupling_size_MHz": 452, "highest_NQR_line_MHz": 135}, "Sb2": {"Vzz_1e21_V_per_m2": 4.68, "asymmetry": 0.0, "isotope": "121Sb", "quadrupole_coupling_size_MHz": 61.4, "highest_NQR_line_MHz": 18.4}}}, "ground_state": {"method": "r²SCAN", "program": "our DFT code", "energy_above_hull_meV_per_atom": 0, "magnetic_order_without_4f_moments": "none"}, "notes_on_the_results": {"notes": ["In 10²¹ V/m², Vzz comes out as +1.52 (asymmetry 0.00) at Tb. That isn't given as a value, since the 4f electrons are frozen as a round shell, which leaves out their own gradient.", "At Cu, a coarser mesh of k-points changes the gradient by 16%.", "By Löwdin's projections, Cu's d orbitals hold 9.78 electrons, and dxy + dx²−y² − (dxz + dyz)/2 − dz² is +0.02, with z along the axis of Vzz. These counts move charge from anions to cations, so they compare only between sites with like neighbours, and to about 0.03 electron. A positive imbalance makes Vzz more positive, but uneven p orbitals, which aren't counted, often outweigh it.", "At Sb1 and Sb2, a coarser mesh of k-points may change the gradient by up to a quarter, or by 0.04 × 10²¹ V/m² where it is small."]}, "run_times": {"this_property": ["Our DFT code, r²SCAN single point with electric field gradients (8 atoms, 2,250 k-points): 13 s on 16 vCPUs (AMD EPYC).", "Our DFT code, r²SCAN single point with electric field gradients (8 atoms, 1,024 k-points): 19 s on 4 vCPUs (AMD EPYC).", "Our DFT code, r²SCAN single point (8 atoms, 486 k-points): 21 s on 4 vCPUs (AMD EPYC).", "Together these used 6.1 vCPU-minutes."]}}